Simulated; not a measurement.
{"series": "A molecule breaks one of a surface atom's bonds (the etchant: Cl₂; the proton's relay: none; the surface: Si(100)-(2×1), with one Cl on each dimer atom; the site: 1; the bond: to *SiCl (a dimer bond); the atom's end groups: Cl; the atom's bonds to the solid: 3)", "what_changes": "the O atoms in its back bonds", "about": "These values are gathered from the members' own records, and the series may have further members that aren't given here. A pair of members is compared in the methods that have both. The methods disagree on it if two put it in opposite orders, each by more than any stated margin, and it's otherwise too close to tell if one is within that margin. Signs are counted likewise. A percentage is null where the mean size is within the margin. Agreement between methods doesn't show that they're right.", "quantities": [{"quantity": "the barrier from the lowest earlier minimum on the surface to the saddle, in eV", "methods_and_checks": ["Plane-wave PAW DFT on slabs in VASP 6.6.1, with no zero-point terms. A learned potential proposed the structures, r²SCAN+rVV10 converged them, and any other method is a single point on those. Where 17 saddles from the same search were set against experiments, mostly for small molecules on silicon and metals, r²SCAN+rVV10's energy from the gas was off by 0.38 eV on average (70% of their mean size), and too low in 16. Against seven measured activation energies of eliminations from silanes, halodisilanes and germanes in the gas, r²SCAN+rVV10 with zero-point terms was off by 0.18 eV on average (8%), and missed our mark on the changes between like reactions (0.28 eV off, or about 100% of their mean size). On those molecules ωB97M-V (7%) and CCSD(T) (5%) met our marks. The highest step of one atom's removal didn't predict the measured activation energies of eight whole etches of Si and SiO₂, and missed our mark. Three of those, all by halogens or their atoms, had a stage for which no path to a stable product was found, and the other five were off by 0.8 eV on average (about 80%). These checks, and any counts of repeated searches, are from calculations in our DFT code, another code. The quickest 26 of 28 steps that were searched afresh in both codes had the same sort of outcome, though in one a search found only a part of the path. Their r²SCAN+rVV10 barriers and other energies differed by a mean 0.018 eV (under 2%), and by at most 0.05 eV but for two reaction energies (0.13 and 0.28 eV), whose searches probably found different products. The other 2 weren't compared. RPBE has no dispersion term, so can put a state that dispersion binds, as it does a large adsorbed molecule, far too high. The methods' agreement is therefore also counted without it. A value “on a cluster” is a hybrid's on the slab, corrected to the named method on a cluster that is cut from it, and so isn't independent of that hybrid's."], "members": [{"member": "1", "note": "Its own record lists a doubt. A search for the etchant's first reaction there has a record of its own. Its molecule's second half binds only later, and may well land elsewhere.", "r²SCAN+rVV10": 0.58, "HSE06-D3(BJ)": 0.77, "rev-vdW-DF2": 0.46, "RPBE": 1.06, "ωB97M-V on a cluster": 1.02}, {"member": "2", "note": "Its own record lists a doubt.", "r²SCAN+rVV10": 0.75, "CCSD(T) on a cluster": 1.21, "HSE06-D3(BJ)": 0.97, "rev-vdW-DF2": 0.61, "RPBE": 1.3, "ωB97M-V on a cluster": 1.21}], "agreement": {"margin": 0.03, "all methods but RPBE and ωB97M-V on a cluster and CCSD(T) on a cluster": {"on_each_member's_sign": {"agree": 2, "disagree": 0}, "on_each_pair's_order": {"agree": 1, "disagree": 0}}, "all methods": {"on_each_member's_sign": {"agree": 2, "disagree": 0}, "on_each_pair's_order": {"agree": 1, "disagree": 0}}, "HSE06-D3(BJ) against r²SCAN+rVV10": {"on_each_member's_sign": {"agree": 2, "disagree": 0}, "on_each_pair's_order": {"agree": 1, "disagree": 0}, "mean_difference": 0.205, "mean_absolute_difference_as_percent_of_the_mean_size": 30.8, "mean_absolute_difference_in_changes_between_members_as_percent_of_their_mean_size": 17.6}, "rev-vdW-DF2 against r²SCAN+rVV10": {"on_each_member's_sign": {"agree": 2, "disagree": 0}, "on_each_pair's_order": {"agree": 1, "disagree": 0}, "mean_difference": -0.13, "mean_absolute_difference_as_percent_of_the_mean_size": 19.5, "mean_absolute_difference_in_changes_between_members_as_percent_of_their_mean_size": 11.8}, "RPBE against r²SCAN+rVV10": {"on_each_member's_sign": {"agree": 2, "disagree": 0}, "on_each_pair's_order": {"agree": 1, "disagree": 0}, "mean_difference": 0.515, "mean_absolute_difference_as_percent_of_the_mean_size": 77.4, "mean_absolute_difference_in_changes_between_members_as_percent_of_their_mean_size": 41.2}, "ωB97M-V on a cluster against r²SCAN+rVV10": {"on_each_member's_sign": {"agree": 2, "disagree": 0}, "on_each_pair's_order": {"agree": 1, "disagree": 0}, "mean_difference": 0.45, "mean_absolute_difference_as_percent_of_the_mean_size": 67.7, "mean_absolute_difference_in_changes_between_members_as_percent_of_their_mean_size": 11.8}}}, {"quantity": "the largest rise on the whole way from the reactants to the products, any desorption included, in eV", "methods_and_checks": ["Plane-wave PAW DFT on slabs in VASP 6.6.1, with no zero-point terms. A learned potential proposed the structures, r²SCAN+rVV10 converged them, and any other method is a single point on those. Where 17 saddles from the same search were set against experiments, mostly for small molecules on silicon and metals, r²SCAN+rVV10's energy from the gas was off by 0.38 eV on average (70% of their mean size), and too low in 16. Against seven measured activation energies of eliminations from silanes, halodisilanes and germanes in the gas, r²SCAN+rVV10 with zero-point terms was off by 0.18 eV on average (8%), and missed our mark on the changes between like reactions (0.28 eV off, or about 100% of their mean size). On those molecules ωB97M-V (7%) and CCSD(T) (5%) met our marks. The highest step of one atom's removal didn't predict the measured activation energies of eight whole etches of Si and SiO₂, and missed our mark. Three of those, all by halogens or their atoms, had a stage for which no path to a stable product was found, and the other five were off by 0.8 eV on average (about 80%). These checks, and any counts of repeated searches, are from calculations in our DFT code, another code. The quickest 26 of 28 steps that were searched afresh in both codes had the same sort of outcome, though in one a search found only a part of the path. Their r²SCAN+rVV10 barriers and other energies differed by a mean 0.018 eV (under 2%), and by at most 0.05 eV but for two reaction energies (0.13 and 0.28 eV), whose searches probably found different products. The other 2 weren't compared. RPBE has no dispersion term, so can put a state that dispersion binds, as it does a large adsorbed molecule, far too high. The methods' agreement is therefore also counted without it. A value “on a cluster” is a hybrid's on the slab, corrected to the named method on a cluster that is cut from it, and so isn't independent of that hybrid's."], "members": [{"member": "1", "note": "Its own record lists a doubt. A search for the etchant's first reaction there has a record of its own. Its molecule's second half binds only later, and may well land elsewhere.", "r²SCAN+rVV10": 0.58, "HSE06-D3(BJ)": 0.77, "rev-vdW-DF2": 0.46, "RPBE": 1.18, "ωB97M-V on a cluster": 1.02}, {"member": "2", "note": "Its own record lists a doubt.", "r²SCAN+rVV10": 0.75, "CCSD(T) on a cluster": 1.21, "HSE06-D3(BJ)": 0.97, "rev-vdW-DF2": 0.61, "RPBE": 1.39, "ωB97M-V on a cluster": 1.21}], "agreement": {"margin": 0.03, "all methods but RPBE and ωB97M-V on a cluster and CCSD(T) on a cluster": {"on_each_member's_sign": {"agree": 2, "disagree": 0}, "on_each_pair's_order": {"agree": 1, "disagree": 0}}, "all methods": {"on_each_member's_sign": {"agree": 2, "disagree": 0}, "on_each_pair's_order": {"agree": 1, "disagree": 0}}, "HSE06-D3(BJ) against r²SCAN+rVV10": {"on_each_member's_sign": {"agree": 2, "disagree": 0}, "on_each_pair's_order": {"agree": 1, "disagree": 0}, "mean_difference": 0.205, "mean_absolute_difference_as_percent_of_the_mean_size": 30.8, "mean_absolute_difference_in_changes_between_members_as_percent_of_their_mean_size": 17.6}, "rev-vdW-DF2 against r²SCAN+rVV10": {"on_each_member's_sign": {"agree": 2, "disagree": 0}, "on_each_pair's_order": {"agree": 1, "disagree": 0}, "mean_difference": -0.13, "mean_absolute_difference_as_percent_of_the_mean_size": 19.5, "mean_absolute_difference_in_changes_between_members_as_percent_of_their_mean_size": 11.8}, "RPBE against r²SCAN+rVV10": {"on_each_member's_sign": {"agree": 2, "disagree": 0}, "on_each_pair's_order": {"agree": 1, "disagree": 0}, "mean_difference": 0.62, "mean_absolute_difference_as_percent_of_the_mean_size": 93.2, "mean_absolute_difference_in_changes_between_members_as_percent_of_their_mean_size": 23.5}, "ωB97M-V on a cluster against r²SCAN+rVV10": {"on_each_member's_sign": {"agree": 2, "disagree": 0}, "on_each_pair's_order": {"agree": 1, "disagree": 0}, "mean_difference": 0.45, "mean_absolute_difference_as_percent_of_the_mean_size": 67.7, "mean_absolute_difference_in_changes_between_members_as_percent_of_their_mean_size": 11.8}}}, {"quantity": "the saddle's energy from the gas, in eV", "methods_and_checks": ["Plane-wave PAW DFT on slabs in VASP 6.6.1, with no zero-point terms. A learned potential proposed the structures, r²SCAN+rVV10 converged them, and any other method is a single point on those. Where 17 saddles from the same search were set against experiments, mostly for small molecules on silicon and metals, r²SCAN+rVV10's energy from the gas was off by 0.38 eV on average (70% of their mean size), and too low in 16. Against seven measured activation energies of eliminations from silanes, halodisilanes and germanes in the gas, r²SCAN+rVV10 with zero-point terms was off by 0.18 eV on average (8%), and missed our mark on the changes between like reactions (0.28 eV off, or about 100% of their mean size). On those molecules ωB97M-V (7%) and CCSD(T) (5%) met our marks. The highest step of one atom's removal didn't predict the measured activation energies of eight whole etches of Si and SiO₂, and missed our mark. Three of those, all by halogens or their atoms, had a stage for which no path to a stable product was found, and the other five were off by 0.8 eV on average (about 80%). These checks, and any counts of repeated searches, are from calculations in our DFT code, another code. The quickest 26 of 28 steps that were searched afresh in both codes had the same sort of outcome, though in one a search found only a part of the path. Their r²SCAN+rVV10 barriers and other energies differed by a mean 0.018 eV (under 2%), and by at most 0.05 eV but for two reaction energies (0.13 and 0.28 eV), whose searches probably found different products. The other 2 weren't compared. RPBE has no dispersion term, so can put a state that dispersion binds, as it does a large adsorbed molecule, far too high. The methods' agreement is therefore also counted without it. A value “on a cluster” is a hybrid's on the slab, corrected to the named method on a cluster that is cut from it, and so isn't independent of that hybrid's."], "members": [{"member": "1", "note": "Its own record lists a doubt. A search for the etchant's first reaction there has a record of its own. Its molecule's second half binds only later, and may well land elsewhere.", "r²SCAN+rVV10": 0.37, "HSE06-D3(BJ)": 0.56, "rev-vdW-DF2": 0.25, "RPBE": 1.18, "ωB97M-V on a cluster": 0.83}, {"member": "2", "note": "Its own record lists a doubt.", "r²SCAN+rVV10": 0.59, "CCSD(T) on a cluster": 1.05, "HSE06-D3(BJ)": 0.78, "rev-vdW-DF2": 0.46, "RPBE": 1.39, "ωB97M-V on a cluster": 1.04}], "agreement": {"margin": 0.03, "all methods but RPBE and ωB97M-V on a cluster and CCSD(T) on a cluster": {"on_each_member's_sign": {"agree": 2, "disagree": 0}, "on_each_pair's_order": {"agree": 1, "disagree": 0}}, "all methods": {"on_each_member's_sign": {"agree": 2, "disagree": 0}, "on_each_pair's_order": {"agree": 1, "disagree": 0}}, "HSE06-D3(BJ) against r²SCAN+rVV10": {"on_each_member's_sign": {"agree": 2, "disagree": 0}, "on_each_pair's_order": {"agree": 1, "disagree": 0}, "mean_difference": 0.19, "mean_absolute_difference_as_percent_of_the_mean_size": 39.6, "mean_absolute_difference_in_changes_between_members_as_percent_of_their_mean_size": 0.0}, "rev-vdW-DF2 against r²SCAN+rVV10": {"on_each_member's_sign": {"agree": 2, "disagree": 0}, "on_each_pair's_order": {"agree": 1, "disagree": 0}, "mean_difference": -0.125, "mean_absolute_difference_as_percent_of_the_mean_size": 26.0, "mean_absolute_difference_in_changes_between_members_as_percent_of_their_mean_size": 4.5}, "RPBE against r²SCAN+rVV10": {"on_each_member's_sign": {"agree": 2, "disagree": 0}, "on_each_pair's_order": {"agree": 1, "disagree": 0}, "mean_difference": 0.805, "mean_absolute_difference_as_percent_of_the_mean_size": 167.7, "mean_absolute_difference_in_changes_between_members_as_percent_of_their_mean_size": 4.5}, "ωB97M-V on a cluster against r²SCAN+rVV10": {"on_each_member's_sign": {"agree": 2, "disagree": 0}, "on_each_pair's_order": {"agree": 1, "disagree": 0}, "mean_difference": 0.455, "mean_absolute_difference_as_percent_of_the_mean_size": 94.8, "mean_absolute_difference_in_changes_between_members_as_percent_of_their_mean_size": 4.5}}}, {"quantity": "the adsorption energy, in eV", "methods_and_checks": ["Plane-wave PAW DFT on slabs in VASP 6.6.1, with no zero-point terms. A learned potential proposed the structures, r²SCAN+rVV10 converged them, and any other method is a single point on those. Where 17 saddles from the same search were set against experiments, mostly for small molecules on silicon and metals, r²SCAN+rVV10's energy from the gas was off by 0.38 eV on average (70% of their mean size), and too low in 16. Against seven measured activation energies of eliminations from silanes, halodisilanes and germanes in the gas, r²SCAN+rVV10 with zero-point terms was off by 0.18 eV on average (8%), and missed our mark on the changes between like reactions (0.28 eV off, or about 100% of their mean size). On those molecules ωB97M-V (7%) and CCSD(T) (5%) met our marks. The highest step of one atom's removal didn't predict the measured activation energies of eight whole etches of Si and SiO₂, and missed our mark. Three of those, all by halogens or their atoms, had a stage for which no path to a stable product was found, and the other five were off by 0.8 eV on average (about 80%). These checks, and any counts of repeated searches, are from calculations in our DFT code, another code. The quickest 26 of 28 steps that were searched afresh in both codes had the same sort of outcome, though in one a search found only a part of the path. Their r²SCAN+rVV10 barriers and other energies differed by a mean 0.018 eV (under 2%), and by at most 0.05 eV but for two reaction energies (0.13 and 0.28 eV), whose searches probably found different products. The other 2 weren't compared. RPBE has no dispersion term, so can put a state that dispersion binds, as it does a large adsorbed molecule, far too high. The methods' agreement is therefore also counted without it. A value “on a cluster” is a hybrid's on the slab, corrected to the named method on a cluster that is cut from it, and so isn't independent of that hybrid's."], "members": [{"member": "1", "note": "Its own record lists a doubt. A search for the etchant's first reaction there has a record of its own.", "r²SCAN+rVV10": -0.21, "HSE06-D3(BJ)": -0.21, "rev-vdW-DF2": -0.21, "RPBE": 0.11, "ωB97M-V on a cluster": -0.19}, {"member": "2", "note": "Its own record lists a doubt.", "r²SCAN+rVV10": -0.16, "CCSD(T) on a cluster": -0.16, "HSE06-D3(BJ)": -0.18, "rev-vdW-DF2": -0.15, "RPBE": 0.09, "ωB97M-V on a cluster": -0.17}], "agreement": {"margin": 0.03, "all methods but RPBE and ωB97M-V on a cluster and CCSD(T) on a cluster": {"on_each_member's_sign": {"agree": 2, "disagree": 0}, "on_each_pair's_order": {"agree": 0, "disagree": 0, "too_close_to_tell": 1}}, "all methods": {"on_each_member's_sign": {"agree": 0, "disagree": 2}, "on_each_pair's_order": {"agree": 0, "disagree": 0, "too_close_to_tell": 1}}, "HSE06-D3(BJ) against r²SCAN+rVV10": {"on_each_member's_sign": {"agree": 2, "disagree": 0}, "on_each_pair's_order": {"agree": 0, "disagree": 0, "too_close_to_tell": 1}, "mean_difference": -0.01, "mean_absolute_difference_as_percent_of_the_mean_size": 5.4, "mean_absolute_difference_in_changes_between_members_as_percent_of_their_mean_size": 40.0}, "rev-vdW-DF2 against r²SCAN+rVV10": {"on_each_member's_sign": {"agree": 2, "disagree": 0}, "on_each_pair's_order": {"agree": 1, "disagree": 0}, "mean_difference": 0.005, "mean_absolute_difference_as_percent_of_the_mean_size": 2.7, "mean_absolute_difference_in_changes_between_members_as_percent_of_their_mean_size": 20.0}, "RPBE against r²SCAN+rVV10": {"on_each_member's_sign": {"agree": 0, "disagree": 2}, "on_each_pair's_order": {"agree": 0, "disagree": 0, "too_close_to_tell": 1}, "mean_difference": 0.285, "mean_absolute_difference_as_percent_of_the_mean_size": 154.1, "mean_absolute_difference_in_changes_between_members_as_percent_of_their_mean_size": 140.0}, "ωB97M-V on a cluster against r²SCAN+rVV10": {"on_each_member's_sign": {"agree": 2, "disagree": 0}, "on_each_pair's_order": {"agree": 0, "disagree": 0, "too_close_to_tell": 1}, "mean_difference": 0.005, "mean_absolute_difference_as_percent_of_the_mean_size": 8.1, "mean_absolute_difference_in_changes_between_members_as_percent_of_their_mean_size": 60.0}}}, {"quantity": "the reaction energy, in eV", "methods_and_checks": ["Plane-wave PAW DFT on slabs in VASP 6.6.1, with no zero-point terms. A learned potential proposed the structures, r²SCAN+rVV10 converged them, and any other method is a single point on those. Where 17 saddles from the same search were set against experiments, mostly for small molecules on silicon and metals, r²SCAN+rVV10's energy from the gas was off by 0.38 eV on average (70% of their mean size), and too low in 16. Against seven measured activation energies of eliminations from silanes, halodisilanes and germanes in the gas, r²SCAN+rVV10 with zero-point terms was off by 0.18 eV on average (8%), and missed our mark on the changes between like reactions (0.28 eV off, or about 100% of their mean size). On those molecules ωB97M-V (7%) and CCSD(T) (5%) met our marks. The highest step of one atom's removal didn't predict the measured activation energies of eight whole etches of Si and SiO₂, and missed our mark. Three of those, all by halogens or their atoms, had a stage for which no path to a stable product was found, and the other five were off by 0.8 eV on average (about 80%). These checks, and any counts of repeated searches, are from calculations in our DFT code, another code. The quickest 26 of 28 steps that were searched afresh in both codes had the same sort of outcome, though in one a search found only a part of the path. Their r²SCAN+rVV10 barriers and other energies differed by a mean 0.018 eV (under 2%), and by at most 0.05 eV but for two reaction energies (0.13 and 0.28 eV), whose searches probably found different products. The other 2 weren't compared. RPBE has no dispersion term, so can put a state that dispersion binds, as it does a large adsorbed molecule, far too high. The methods' agreement is therefore also counted without it. A value “on a cluster” is a hybrid's on the slab, corrected to the named method on a cluster that is cut from it, and so isn't independent of that hybrid's."], "members": [{"member": "1", "note": "Its own record lists a doubt. A search for the etchant's first reaction there has a record of its own.", "r²SCAN+rVV10": -2.37, "HSE06-D3(BJ)": -2.28, "rev-vdW-DF2": -2.2, "RPBE": -0.78, "ωB97M-V on a cluster": -2.47}, {"member": "2", "note": "Its own record lists a doubt.", "r²SCAN+rVV10": -2.9, "CCSD(T) on a cluster": -2.92, "HSE06-D3(BJ)": -2.78, "rev-vdW-DF2": -2.69, "RPBE": -1.25, "ωB97M-V on a cluster": -3.0}], "agreement": {"margin": 0.03, "all methods but RPBE and ωB97M-V on a cluster and CCSD(T) on a cluster": {"on_each_member's_sign": {"agree": 2, "disagree": 0}, "on_each_pair's_order": {"agree": 1, "disagree": 0}}, "all methods": {"on_each_member's_sign": {"agree": 2, "disagree": 0}, "on_each_pair's_order": {"agree": 1, "disagree": 0}}, "HSE06-D3(BJ) against r²SCAN+rVV10": {"on_each_member's_sign": {"agree": 2, "disagree": 0}, "on_each_pair's_order": {"agree": 1, "disagree": 0}, "mean_difference": 0.105, "mean_absolute_difference_as_percent_of_the_mean_size": 4.0, "mean_absolute_difference_in_changes_between_members_as_percent_of_their_mean_size": 5.7}, "rev-vdW-DF2 against r²SCAN+rVV10": {"on_each_member's_sign": {"agree": 2, "disagree": 0}, "on_each_pair's_order": {"agree": 1, "disagree": 0}, "mean_difference": 0.19, "mean_absolute_difference_as_percent_of_the_mean_size": 7.2, "mean_absolute_difference_in_changes_between_members_as_percent_of_their_mean_size": 7.5}, "RPBE against r²SCAN+rVV10": {"on_each_member's_sign": {"agree": 2, "disagree": 0}, "on_each_pair's_order": {"agree": 1, "disagree": 0}, "mean_difference": 1.62, "mean_absolute_difference_as_percent_of_the_mean_size": 61.5, "mean_absolute_difference_in_changes_between_members_as_percent_of_their_mean_size": 11.3}, "ωB97M-V on a cluster against r²SCAN+rVV10": {"on_each_member's_sign": {"agree": 2, "disagree": 0}, "on_each_pair's_order": {"agree": 1, "disagree": 0}, "mean_difference": -0.1, "mean_absolute_difference_as_percent_of_the_mean_size": 3.8, "mean_absolute_difference_in_changes_between_members_as_percent_of_their_mean_size": 0.0}}}]}